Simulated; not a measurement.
{"formula": "BaAsN", "space_group": "P-6m2", "property": "band gap under pressure", "method": {"name": "r²SCAN+rVV10, from cells of slightly less and more volume with the shape and atoms relaxed, at 0 K", "program": "dft", "known_error": "In our tests of r²SCAN on nine mostly stiff crystals without moments, the gap's dE/d ln V was on average 1.0 eV from the measured one and its dE/dP 7 meV per GPa, though a soft crystal's error per GPa can be many times that."}, "caution": "Some of these results are doubtful; see the notes after them.", "structure": {"cell": {"a": 5.246, "c": 6.539}, "sites": [["Ba", "1a", 0, 0, 0], ["Ba", "1d", "1/3", "2/3", 0.5], ["As", "2i", "2/3", "1/3", 0.1908], ["N", "2g", 0, 0, 0.4128]], "relaxed_in": "r²SCAN+rVV10", "starting_structure": "a calculated one from the Alexandria database"}, "values": {"gap_slope_with_pressure_meV_per_GPa": -16.0, "gap_slope_with_log_volume_eV": 0.65, "least_direct_gap_slope_with_log_volume_eV": -0.2, "hydrostatic_bulk_modulus_GPa": 40.8}, "ground_state": {"method": "r²SCAN+rVV10", "program": "dft", "energy_above_hull_meV_per_atom": 27, "band_gap_eV": 0.1, "magnetic_order": "none"}, "notes_on_the_results": {"notes": ["With 1% less and more volume (steps of 0.01 in ln V), and the shape and atoms relaxed, the pressure changes by +0.42 and −0.40 GPa, which is a bulk modulus of 40.8 GPa. Each 1% of volume changes a by 0.36% and c by 0.28%.", "The r²SCAN+rVV10 gap changes by −7 meV when squeezed and by +6 meV when stretched, so dE/d ln V is 0.65 eV and dE/dP is −16.0 meV per GPa.", "The least direct gap changes by +2 meV when squeezed and by −2 meV when stretched, so its dE/d ln V is −0.20 eV and its dE/dP is 5.0 meV per GPa.", "A slope of under 1 eV in the volume is within the method's error, so even its sign is unsure.", "The remaining notes are on the crystal's structure and ground state.", "In r²SCAN+rVV10, a gap as narrow as this crystal's is often half the real one, or less."]}, "run_times": {"this_property": ["r²SCAN+rVV10 relaxation in a fixed cell, 5 runs (6 atoms, 294 k-points): from 13 s (1 step) to 37 s (5 steps) on 4 vCPUs (Intel Xeon), summing to 1.8 min.", "r²SCAN+rVV10 single point with band energies, 3 runs (6 atoms, 180 k-points, bands at 81 k-points): 14 s each on 4 vCPUs (Intel Xeon), summing to 42 s.", "Together these used 9.9 vCPU-minutes."]}}